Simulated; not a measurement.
{"formula": "NiPSe4", "space_group": "C2/m", "property": "orbital make-up of the electronic states", "method": {"name": "r²SCAN+rVV10, with Löwdin's projections of the states", "program": "our DFT code", "known_error": "In our tests on 61 crystals, our DFT code and VASP agreed within 0.05 eV on a centre and 1 point on a share nine times in ten, but another choice of orbitals often changes a share by 10 to 60% of itself, and typically moves a centre by 0.1 eV, or by 0.3 for an early metal's d and 0.7 for a metal's p."}, "notes": ["Our DFT code projects the states on free atoms' orbitals, made orthogonal by Löwdin's method, and our own script averages over energy, so counts and shares are approximate.", "A shell's centre is the mean energy of the middle 80% of its filled states, over all its element's atoms, and its marks are the means around their 10% and 90% points. Its count includes its share of the bonds, so a formally empty shell has one too.", "Energies are from the Fermi level, and states are counted down to −12 eV, or −17 for P 3p and Se 4p. A shell may have gaps between its marks, so its centre is a mean and needn't be a level. Weight in a distant band can pull a mark far out, and the centre too.", "Densities of states are of both spins, and are converged to about 5%, except beside narrow peaks and in dips. Those at the Fermi level are averaged over about 0.1 eV, so beside a steep edge they take in its tail.", "The rest of the states lies in shells that aren't named, such as most elements' outer s, or in no orbital, as between the atoms. Most metals' empty p shells aren't projected on, so their neighbours' counts and shares take in part of that weight.", "These states are calculated without spin–orbit coupling, which would split Se 4p."], "values": {"filled_shells": {"Ni 3d": {"electrons_per_atom": 8.6, "centre_eV": -2.98, "lower_mark_eV": -4.4, "upper_mark_eV": -1.7}, "P 3p": {"electrons_per_atom": 3.0, "centre_eV": null, "lower_mark_eV": null, "upper_mark_eV": -2.6}, "Se 4p": {"electrons_per_atom": 4.3, "centre_eV": -3.57, "lower_mark_eV": -7.0, "upper_mark_eV": -1.1}}, "states_at_the_fermi_level_per_eV_per_atom": 0.46, "mean_states_per_eV_per_atom_in_ranges_from_the_fermi_level": {"−1.5 to 0 eV": 0.42, "−0.3 to 0 eV": 0.41, "0 to 0.3 eV": 0.44, "0 to 1.5 eV": 0.56}, "shares_at_the_fermi_level_percent": {"Se 4p": 59, "Ni 3d": 26, "P 3p": 2, "the rest": 13}, "states_at_the_fermi_level_per_eV_per_atom_of_its_element": {"Ni 3d": 0.72, "P 3p": 0.042, "Se 4p": 0.4}}, "structure": {"cell": {"a": 13.187, "b": 3.439, "c": 5.896, "beta": 114.95}, "sites": [["Ni", "2a", 0, 0, 0], ["P", "2d", 0, 0.5, 0.5], ["Se", "4i", 0.1187, 0, 0.7858], ["Se", "4i", 0.3858, 0, 0.7306]], "relaxed_in": "r²SCAN+rVV10", "starting_structure": "a calculated one from the Alexandria database"}, "ground_state": {"method": "r²SCAN+rVV10", "program": "our DFT code", "energy_above_hull_meV_per_atom": 66, "magnetic_order": "none"}, "notes_on_the_results": {"notes": ["Part of P 3p lies far down, among the s bands, which pull its lower mark down to −14.2 eV, and can pull its centre too, which comes out at −6.58 eV, so neither is given as a value.", "Within 1.5 eV of the Fermi level the density of states, per eV and atom and averaged over about 0.1 eV, is highest (0.86) at +1.05 eV. It stays above half of that from −0.13 to +1.33 eV. Within 1.5 eV of the Fermi level it is lowest (0.067) at the upper end of that range."]}, "run_times": {"this_property": ["Our DFT code, r²SCAN+rVV10 single point with density of states (6 atoms, 847 k-points, 4,800-point k-mesh for the density of states): 37 s on 16 vCPUs (AMD EPYC)."]}}